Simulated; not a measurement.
{"formula": "BaAg2Te2", "space_group": "Pnma", "property": "relaxed structure and formation energy", "method": {"name": "r²SCAN+rVV10", "program": "our DFT code", "known_error": "On compounds with a large volume per atom in our tests, it missed measured formation enthalpies by 0.06 eV per atom and volumes by 1.7% on average. Its competing phases and elements may have used one too. Put on one zero, their energies agreed within 0.13 meV per atom in nine of ten, but about one magnetic run in fifty ended in another state."}, "notes": ["The values with spin–orbit coupling rest on a further run, with no atom moved. All the others leave it out.", "The hull is built from a list of measured and predicted phases of these elements, in the same method. Most of those were relaxed by a learned potential and then loosely by DFT, which in a few left the potential's cell as it was.", "In our tests the cohesive energies of 22 transition metals missed by 0.4 eV per atom on average, and a compound carries its elements' errors in proportion.", "A label such as Ag1 counts that element's sites, in the structure's order.", "The formation energy is relative to fcc Ag, bcc Ba and trigonal Te.", "r²SCAN+rVV10 puts Cu's and Ag's filled d levels too high, so such a compound's gap is typically 0.6 to 1.1 eV too narrow, and can close.", "With spin–orbit coupling a gap in r²SCAN+rVV10 is usually too narrow, so it needn't be nearer the real one than the gap without."], "caution": "Some of these results are doubtful; see the notes after them.", "values": {"formation_energy_eV_per_atom": -0.917, "energy_above_hull_meV_per_atom": 0, "cohesive_energy_eV_per_atom": 3.63, "band_gap_eV": 1.1, "gap_is_direct": true, "least_direct_gap_eV": 1.1, "density_g_per_cm3": 6.81, "volume_Å3_per_atom": 29.68, "magnetic_order": "none", "formation_energy_with_spin_orbit_eV_per_atom": -0.91, "band_gap_with_spin_orbit_eV": 0.98, "least_direct_gap_with_spin_orbit_eV": 0.98, "dimensions_of_bonding": 3, "is_polar": false, "nearest_neighbours_Å": {"Ag–Te": 2.79, "Ba–Te": 3.46}, "neighbours": {"Ag1": "4 Te (2 at 2.79, 1 at 2.84 and 1 at 2.90 Å) and 2 Ag at 3.25 Å [AgTe₄ tetrahedron, angles 97 to 114°]", "Ag2": "4 Te (1 at 2.83, 2 at 2.87 and 1 at 2.92 Å) and 2 Ag at 2.85 Å [AgTe₄, with angles of 100, 102, 107 and 121°]", "Ba": "7 Te (1 at 3.46, 2 at 3.49 and 4 at 3.71 Å)", "Te1": "4 Ag (2 at 2.79, 1 at 2.83 and 1 at 2.90 Å) and 3 Ba (1 at 3.46 and 2 at 3.49 Å)", "Te2": "4 Ag (1 at 2.84, 2 at 2.87 and 1 at 2.92 Å) and 4 Ba at 3.71 Å"}, "shortest_distances_of_other_pairs_Å": {"Ag–Ba": 3.73}, "lowest_mixture_of_other_formulas": [{"formula": "Ag2Te", "space_group": "P2_1/c", "share_of_atoms": 0.6, "formation_energy_eV_per_atom": -0.081, "structure_is_from": "the Materials Project"}, {"formula": "BaTe", "space_group": "Fm-3m", "share_of_atoms": 0.4, "formation_energy_eV_per_atom": -2.114, "structure_is_from": "the Materials Project"}], "energy_above_that_mixture_meV_per_atom": -23}, "structure": {"cell": {"a": 10.908, "b": 4.602, "c": 11.824}, "sites": [["Ag", "4c", 0.0566, 0.25, 0.0816], ["Ag", "4c", 0.0574, 0.25, 0.5475], ["Ba", "4c", 0.2543, 0.25, 0.8066], ["Te", "4c", 0.3149, 0.25, 0.5196], ["Te", "4c", 0.4794, 0.25, 0.1886]], "relaxed_in": "r²SCAN+rVV10", "before_relaxation": {"source": "a calculated one from the Materials Project", "space_group": "Pnma", "cell": {"a": 11.001, "b": 4.645, "c": 11.935}, "sites": [["Ag", "4c", 0.0561, 0.25, 0.0828], ["Ag", "4c", 0.0586, 0.25, 0.5476], ["Ba", "4c", 0.2534, 0.25, 0.8084], ["Te", "4c", 0.3165, 0.25, 0.5219], ["Te", "4c", 0.4809, 0.25, 0.1872]]}}, "notes_on_the_results": {"notes": ["A learned potential took the relaxation's first steps, and DFT finished it. Its relaxation looked for no distortion of lower symmetry, except any that an order of spins or orbitals brings. A separate calculation of its harmonic phonons, in the same method, gave an imaginary mode. That may mean that the crystal would distort at 0 K. These values are for the structure as given.", "Through its 4 Te, Ag1 shares edges with 2 Ag and 5 Ba, and corners with 8 Ag (Ag–Te–Ag 111 to 162°) and 3 Ba. Through its 4 Te, Ag2 shares a face with 1 Ba, edges with 2 Ag and 3 Ba, and corners with 8 Ag (Ag–Te–Ag 107 to 162°) and 6 Ba. Through its 7 Te, Ba shares faces with 1 Ag and 2 Ba, edges with 8 Ag and 2 Ba, and corners with 9 Ag and 8 Ba.", "An estimate puts this formula's other structure higher. It rests on a stored DFT result in VASP's r²SCAN+rVV10, shifted by a fit to the scale of our DFT code's r²SCAN+rVV10. Only the shift depends on a structure that a learned potential relaxed. The nearest is in space group P-3m1, and is estimated to lie about 40 meV per atom higher.", "The relaxed crystal is itself among the listed phases, one from the Materials Project, and the Materials Project or the COD lists a sample in its space group.", "No moments survive from a start with parallel spins.", "The band gap is direct, at Γ.", "Its band edges weren't searched for again with spin–orbit coupling, so its gap with that may be too wide."]}, "run_times": {"relaxation_and_ground_state": ["Our DFT code, r²SCAN+rVV10 single point, 3 runs (20 atoms): from 25 s (20 k-points, spin-polarised) to 43 s (72 k-points) on 4 vCPUs, summing to 98 s.", "Our DFT code, r²SCAN+rVV10 relaxation (20 atoms, 20 k-points, 5 steps): 31 s on 4 vCPUs (AMD EPYC 9R45).", "Our DFT code, r²SCAN+rVV10 single point with band energies, 2 runs (20 atoms, 20 k-points): 22 s (bands at 4 k-points) and 58 s (bands at 54 k-points) on 4 vCPUs.", "Our DFT code, r²SCAN+rVV10+SOC single point with band energies (20 atoms, 12 k-points, bands at 11 k-points): 1.8 min on 4 vCPUs (Intel Xeon 6975P-C).", "Together these used 21 vCPU-minutes."]}}